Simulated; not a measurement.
{"formula": "YSc4Se5", "space_group": "Immm", "property": "optical response and colour of a metal", "method": {"name": "r²SCAN", "program": "dft", "known_error": "In our tests on 21 metals, its reflectance near 633 nm missed the measured one by 4 percentage points in the median, but by 19 to 28 in copper, TiN and AuAl₂, and in an earlier test by 38 in VN."}, "notes": ["The spectrum is that of independent particles, without local fields or spin–orbit coupling. The free electrons' damping isn't calculated, but taken as 0.1 eV. The transitions between bands are smeared by 0.1 eV, and their lifetimes, which would smooth peaks and dips, are left out.", "A reflectance is a flat surface's at normal incidence, and the colour is that of its mirror reflection in daylight. They and ε are means over polarisations. The film is free-standing and has that mean ε, and the sunlight is AM1.5G. The sphere is far smaller than the wavelength, and a value for a range is a mean over photon energy. The dip is the lowest clear local minimum from 390 to 750 nm, and its place is only rough.", "The lowest plasmon is taken as the first energy at which ε₁ rises through zero with an ε₂ under 2, or under 5 if that zero is sharp. The strongest peak of energy loss can lie far higher."], "values": {"unscreened_plasma_energy_of_free_electrons_eV": 5.67, "least_unscreened_plasma_energy_over_polarisations_eV": 5.58, "polarisation_of_plasmon_and_onset": "none, as they are those of the mean ε", "lowest_plasmon_eV": 2.54, "interband_onset_eV": null, "width_of_clear_window_above_plasmon_eV": 0.0, "reflectance_percent": {"450 nm": 8, "550 nm": 40, "633 nm": 62, "650 nm": 64}, "permittivity_at_633_nm": {"ε1": -3.7, "ε2": 2.7}, "dip_in_reflectance": {"wavelength_nm": 430, "reflectance_percent": 6}, "interband_ε2": {"0.5 eV": 7.6, "0.75 eV": 3.6, "1 eV": 2.7, "1.25 eV": 2.4, "1.5 eV": 2.4, "2 eV": 2.2, "3 eV": 1.1, "5 eV": 7.6}, "plasmonic_quality_−ε1/ε2_at_633_nm": 1.4, "colour_CIELAB": {"L*": 71, "a*": 8, "b*": 54, "C*": 55}, "sunlight_absorbed_by_an_opaque_piece_percent": 37, "daylight_through_a_10_nm_film_percent": 77, "width_of_hyperbolic_range_eV": 0.0, "absorption_of_a_small_sphere_in_water_um2_per_um3": {"400 to 700 nm": 42, "700 to 1350 nm": 9.5}, "mean_interband_ε2_from_800_to_2500_nm": 3.3}, "structure": {"cell": {"a": 3.9, "b": 5.542, "c": 19.527}, "sites": [["Y", "2a", 0, 0, 0], ["Sc", "4i", 0, 0, 0.2034], ["Sc", "4i", 0, 0, 0.4001], ["Se", "2d", 0.5, 0, 0.5], ["Se", "4j", 0.5, 0, 0.1063], ["Se", "4j", 0.5, 0, 0.3013]], "relaxed_in": "r²SCAN", "starting_structure": "a calculated one from the Alexandria database"}, "ground_state": {"method": "r²SCAN", "program": "dft", "energy_above_hull_meV_per_atom": 38, "magnetic_order": "none"}, "notes_on_the_results": {"notes": ["The free electrons' plasma energy is 5.67 eV (5.6 along a, 5.8 along b and 5.6 along c). With the transitions between bands, the lowest plasmon lies at 2.54 eV, where the mean ε₁ rises through zero and ε₂, with the free electrons' part, is 1.9. By axis, the lowest plasmons are: 2.55 eV along a, none under 8 eV (a zero at 2.52 eV is too damped) along b and 2.55 eV along c.", "Up to 8 eV, the mean ε₂ of the transitions between bands has a local peak of 8.4 at 5.4 eV. It is already over 1 at 0.3 eV, the lowest energy that is looked at, so no onset is given. But it falls under 1 higher up. Counting only energies below 5 eV, it stays there longest from 3.12 eV, and that stretch ends at 3.32 eV. It is over 1 at the plasmon, so no clear window, in which it would stay under 1, opens there.", "At 633 nm, depending on the polarisation, it reflects 63% along a, 58% along b and 64% along c, a contrast of 5 points by the unrounded values.", "Between 0.5 and 5 eV, a small sphere of it in water absorbs with its most prominent peak at 2.05 eV, where its cross-section for each volume is 83 μm² per μm³ and ε is −3.2 + 2.5i for the polarisation that absorbs most. The sphere's plasmon needs ε₁ near −3.5 and a small ε₂.", "From 7.42 eV to 7.73 eV, ε₁ is negative for one polarisation and positive for another. But to count as hyperbolic it has to be larger in size than ε₂ in both, and no such range is 0.05 eV wide. Within that stretch it comes nearest at 7.57 eV, where ε is 0.39 + 6.8i along a, −0.45 + 7.6i along b and 0.13 + 7.4i along c."]}, "run_times": {"this_property": ["r²SCAN single point with independent-particle optics (10 atoms, 336 k-points, 84-point k-mesh for the optics, 157 bands, k·p interpolation between the k-points): 2.2 min on 4 vCPUs (AMD EPYC)."]}}